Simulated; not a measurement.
{"material": "amorphous SiO₂/largely crystalline HfO₂ with an oxide layer of 75% Be and 25% Ga", "family": "dipole layers between amorphous silica and largely crystalline hafnia", "design": {"dopant": "Ga", "codopant": "Be", "share": 75}, "added_cations_1e14_per_cm2": {"Be": 5.44, "Ga": 1.81}, "method": "Learned potentials made this structure. NEP89 quenched the two films, and PET-MAD relaxed them, and then, with every mass set to 25 u, melted the middle of the stack at 5000 K, held it at 3200 K for 4.5 ps, cooled it to 1400 K in 9 ps and then to 100 K, and relaxed it. r²SCAN at 500 eV (PAW, Γ point, dipole correction) then relaxed it for up to 12 steps, towards 0.12 eV/Å. Atoms tagged 0 stayed where the potentials put them, and those tagged 2 moved as one body. The undoped stacks' and crystalline oxides' values were calculated beforehand in the DFT code, with the same PAW files. A threshold shift is the vacuum step of a blank, which is the same stack with a layer of HfO₂, less this stack's.", "check_against_measurements": "This method missed its check: for six elements, differences between mean shifts were 0.32 V off, where 0.25 was allowed and predicting no change gives 0.44. That supports a large change's direction, and not its size. The other quantities are unchecked. No measured shift was compared for Be. No measured shift was compared for Ga.", "limits": "There is no silicon channel, gate metal or fixed charge, and the layer was put at the interface by hand. The potentials have no explicit long-range electrostatics. PET-MAD's energies favour large dipoles more than r²SCAN's do, so it probably exaggerates differences between layers. The slab's free faces can set its gap. The melt's height is fixed by an assumed volume for each oxide, which the added thickness mostly repeats.", "note": "This is one small glass. Its step scatters from glass to glass by 0.6 to 1.2 V, depending on the layer, so only the mean of many is a prediction. A state's shares are as the DFT code divides it among the atoms, and another division would give other shares.", "zero_of_the_shifts": "The blank only adds HfO₂ to HfO₂, which should shift nothing, yet its vacuum step lies 0.26 ± 0.05 V from that of the stack with no layer, for an unknown cause. So the zero of these shifts is unsure by about that much, and those from the blank were mostly more negative than the measured ones.", "threshold_shift_of_all_cells_V": {"mean": 0.144, "standard_error": 0.078, "cells": 127, "mean_from_the_stack_with_no_layer": 0.412}, "r2SCAN": {"vacuum_step_hafnia_less_silica_eV": -2.085, "slab_gap_eV": 4.242, "highest_filled_state_shares": {"O": 0.94, "Si": 0.0, "Hf": 0.06, "Be": 0.0, "Ga": 0.0}, "lowest_empty_state_shares": {"O": 0.39, "Si": 0.0, "Hf": 0.61, "Be": 0.0, "Ga": 0.0}, "threshold_shift_V": 0.086, "largest_force_left_eV_per_angstrom": 0.1, "dopants": {"Be": {"effective_coordination_number": 3.15, "oxygen_bond_angstrom": 1.562, "share_of_its_oxygens_on_Si": 0.44, "share_of_its_oxygens_on_Hf": 0.62}, "Ga": {"effective_coordination_number": 4.45, "oxygen_bond_angstrom": 1.915, "share_of_its_oxygens_on_Si": 0.0, "share_of_its_oxygens_on_Hf": 1.0}}, "Si_O_Si_bridges": 44, "oxygens_on_one_Si": 8, "O_O_bonds": 0}, "HSE06_on_that_structure": {"vacuum_step_hafnia_less_silica_eV": -2.211, "slab_gap_eV": 5.283}, "structure_from_the_learned_potentials": {"cell_angstrom": [10.5, 10.5, 28.0], "elements": "O O O O Si O O Si O O O Si O O Si O O Si O O O O O O O O O O Si O Si O Si O O Si O Si O O O O Si O Si O O Si O O Si Si Si O O Si O O O O O Si Si O Si Si O Si Si Si O O O O O O O O O O O Hf Hf O Hf Hf O O O O O O O O O O O O O Hf O Hf O Hf O O O Hf O O O O Hf O O O O O Hf O Hf O Hf Hf Hf Hf Hf Hf Hf Hf O O O Hf Hf O O Hf O O O Hf O Hf Be Be O Ga O Be Be O O Be Be Ga O O O O O", "tags": "10111101010011110011001101001001100010001001010101010111000000010100100111211111222121211122212122222212121112221111221211211111212212222222111211111111111111111", "positions_angstrom": [[1.363, 2.0, 10.038], [8.316, 8.392, 5.591], [5.118, 4.958, 12.364], [0.995, 0.076, 12.436], [2.695, 2.328, 10.938], [8.54, 4.52, 12.148], [6.318, 6.711, 5.413], [4.771, 4.366, 10.893], [1.421, 1.264, 5.667], [6.192, 0.591, 10.51], [6.534, 1.057, 6.092], [5.37, 5.598, 6.104], [4.302, 9.303, 10.269], [4.767, 5.365, 9.652], [8.445, 8.719, 11.622], [10.198, 2.506, 12.584], [9.181, 1.003, 5.733], [1.27, 0.757, 8.964], [5.871, 1.892, 12.92], [8.036, 1.97, 11.485], [0.269, 9.429, 5.867], [5.67, 9.144, 5.899], [8.168, 7.141, 12.207], [3.114, 7.258, 9.403], [2.613, 5.385, 7.708], [6.207, 6.956, 13.901], [7.86, 4.992, 8.269], [8.038, 2.604, 7.449], [4.916, 6.411, 13.123], [3.978, 0.631, 5.868], [2.709, 4.539, 6.323], [9.427, 6.128, 10.251], [3.505, 8.027, 10.793], [3.137, 3.019, 6.621], [5.168, 0.045, 8.165], [8.206, 8.943, 8.492], [1.105, 9.914, 9.818], [0.126, 0.5, 6.25], [1.202, 4.577, 5.731], [2.591, 0.856, 8.037], [3.246, 3.818, 10.76], [9.595, 8.329, 7.913], [6.825, 8.054, 6.174], [4.478, 7.327, 11.852], [2.78, 1.459, 6.536], [3.789, 1.293, 10.351], [8.992, 4.563, 5.929], [9.276, 5.949, 11.86], [10.44, 6.802, 5.939], [5.866, 3.206, 10.621], [10.389, 5.257, 6.412], [0.956, 9.422, 11.38], [3.793, 6.082, 8.548], [10.043, 8.671, 11.565], [9.495, 3.575, 9.983], [6.433, 1.908, 11.404], [3.939, 5.173, 5.436], [8.042, 10.459, 7.926], [7.034, 8.044, 7.803], [0.086, 0.824, 7.862], [4.993, 6.322, 7.505], [9.786, 8.22, 6.298], [7.77, 4.099, 6.919], [7.981, 8.884, 10.084], [9.235, 4.966, 9.138], [4.828, 0.198, 9.75], [6.305, 4.276, 6.261], [5.329, 0.082, 6.542], [9.132, 3.129, 11.508], [7.97, 1.132, 6.814], [10.423, 5.112, 8.046], [2.134, 8.336, 11.575], [6.105, 10.448, 14.881], [9.706, 3.575, 18.839], [5.668, 7.03, 22.533], [9.78, 6.991, 19.025], [4.427, 3.419, 18.833], [1.75, 6.528, 15.765], [4.501, 0.198, 18.993], [6.932, 3.482, 18.379], [8.431, 1.778, 20.771], [1.711, 8.775, 22.159], [4.297, 0.026, 21.06], [7.071, 2.88, 15.705], [9.545, 3.528, 21.06], [5.571, 5.207, 18.376], [5.709, 5.273, 20.577], [1.811, 6.805, 18.45], [7.269, 8.774, 16.437], [4.784, 1.541, 16.846], [8.11, 7.024, 22.586], [2.858, 0.026, 22.584], [3.182, 5.277, 20.772], [4.104, 5.136, 16.921], [0.418, 7.028, 22.531], [1.161, 1.804, 14.549], [5.668, 3.526, 22.535], [0.46, 8.774, 20.574], [2.859, 3.526, 22.587], [1.71, 5.276, 22.159], [8.11, 0.025, 22.584], [6.963, 8.775, 22.161], [7.72, 9.591, 12.722], [1.711, 1.774, 22.16], [3.709, 2.825, 15.01], [0.459, 5.277, 20.573], [10.169, 0.007, 18.653], [8.694, 10.29, 16.876], [4.533, 6.9, 18.756], [3.182, 1.777, 20.771], [8.433, 8.775, 20.77], [8.43, 5.277, 20.769], [8.34, 3.896, 16.979], [9.66, 1.886, 16.789], [9.406, 3.946, 15.041], [0.011, 6.035, 12.865], [8.109, 3.528, 22.587], [5.709, 1.768, 20.578], [0.068, 5.622, 14.833], [0.458, 1.767, 20.575], [3.352, 3.159, 17.019], [4.464, 8.943, 16.505], [6.961, 1.774, 22.162], [3.307, 7.244, 17.088], [0.53, 8.544, 18.489], [0.456, 5.343, 18.494], [0.497, 1.924, 18.346], [9.766, 2.068, 14.584], [4.296, 3.527, 21.064], [5.924, 1.669, 18.55], [2.859, 7.026, 22.585], [5.71, 8.774, 20.577], [2.269, 1.351, 17.547], [9.547, 0.027, 21.058], [6.962, 5.276, 22.162], [3.182, 8.776, 20.77], [0.418, 3.528, 22.529], [4.297, 7.028, 21.061], [5.669, 0.027, 22.533], [0.418, 0.026, 22.531], [7.414, 0.527, 18.116], [5.57, 1.921, 14.86], [8.768, 6.814, 14.806], [9.547, 7.027, 21.058], [7.662, 7.023, 13.745], [7.46, 10.231, 14.051], [1.739, 4.412, 14.454], [8.294, 7.186, 16.558], [2.231, 9.05, 17.56], [1.17, 1.462, 12.916], [2.337, 2.96, 14.101], [9.713, 8.515, 16.96], [2.44, 2.28, 12.542], [2.628, 5.636, 14.773], [5.873, 9.261, 15.916], [3.55, 10.374, 17.472], [3.806, 6.336, 14.268], [1.582, 3.744, 17.836], [7.228, 5.753, 17.238], [8.676, 0.351, 14.885], [9.772, 5.519, 16.879]]}, "structure_after_r2SCAN": {"cell_angstrom": [10.5, 10.5, 28.0], "elements": "O O O O Si O O Si O O O Si O O Si O O Si O O O O O O O O O O Si O Si O Si O O Si O Si O O O O Si O Si O O Si O O Si Si Si O O Si O O O O O Si Si O Si Si O Si Si Si O O O O O O O O O O O Hf Hf O Hf Hf O O O O O O O O O O O O O Hf O Hf O Hf O O O Hf O O O O Hf O O O O O Hf O Hf O Hf Hf Hf Hf Hf Hf Hf Hf O O O Hf Hf O O Hf O O O Hf O Hf Be Be O Ga O Be Be O O Be Be Ga O O O O O", "tags": "10111101010011110011001101001001100010001001010101010111000000010100100111211111222121211122212122222212121112221111221211211111212212222222111211111111111111111", "positions_angstrom": [[1.337, 2.019, 10.005], [8.316, 8.392, 5.591], [5.001, 4.979, 12.408], [0.879, 0.031, 12.448], [2.662, 2.348, 10.899], [8.494, 4.521, 12.12], [6.318, 6.711, 5.413], [4.718, 4.399, 10.917], [1.421, 1.264, 5.667], [6.182, 0.631, 10.435], [6.534, 1.057, 6.092], [5.37, 5.598, 6.104], [4.222, 9.363, 10.312], [4.743, 5.407, 9.688], [8.342, 8.682, 11.589], [10.172, 2.476, 12.506], [9.181, 1.003, 5.733], [1.27, 0.757, 8.964], [5.705, 1.828, 12.826], [7.963, 1.992, 11.551], [0.269, 9.429, 5.867], [5.67, 9.144, 5.899], [8.042, 7.099, 12.143], [3.111, 7.297, 9.354], [2.613, 5.385, 7.708], [6.041, 7.02, 13.894], [7.86, 4.992, 8.269], [8.038, 2.604, 7.449], [4.757, 6.442, 13.132], [3.978, 0.631, 5.868], [2.709, 4.539, 6.323], [9.398, 6.144, 10.226], [3.424, 8.056, 10.762], [3.137, 3.019, 6.621], [5.168, 0.045, 8.165], [8.206, 8.943, 8.492], [1.056, 9.928, 9.829], [0.126, 0.5, 6.25], [1.202, 4.577, 5.731], [2.591, 0.856, 8.037], [3.198, 3.847, 10.765], [9.595, 8.329, 7.913], [6.825, 8.054, 6.174], [4.36, 7.342, 11.846], [2.78, 1.459, 6.536], [3.783, 1.35, 10.313], [8.992, 4.563, 5.929], [9.206, 5.956, 11.818], [10.44, 6.802, 5.939], [5.843, 3.271, 10.635], [10.389, 5.257, 6.412], [0.859, 9.396, 11.368], [3.793, 6.082, 8.548], [9.941, 8.646, 11.555], [9.459, 3.565, 9.969], [6.366, 1.927, 11.364], [3.939, 5.173, 5.436], [8.042, 10.459, 7.926], [7.034, 8.044, 7.803], [0.086, 0.824, 7.862], [4.993, 6.322, 7.505], [9.786, 8.22, 6.298], [7.77, 4.099, 6.919], [7.912, 8.878, 10.06], [9.235, 4.966, 9.138], [4.796, 0.218, 9.73], [6.305, 4.276, 6.261], [5.329, 0.082, 6.542], [9.084, 3.128, 11.484], [7.97, 1.132, 6.814], [10.423, 5.112, 8.046], [2.034, 8.308, 11.534], [5.912, 10.341, 14.773], [9.447, 3.448, 18.675], [5.388, 6.889, 22.352], [9.523, 6.861, 18.849], [4.152, 3.287, 18.662], [1.507, 6.436, 15.648], [4.234, 0.062, 18.824], [6.663, 3.356, 18.217], [8.15, 1.637, 20.59], [1.43, 8.634, 21.979], [4.016, -0.114, 20.879], [6.851, 2.768, 15.578], [9.264, 3.387, 20.879], [5.311, 5.073, 18.201], [5.428, 5.132, 20.396], [1.571, 6.687, 18.286], [7.05, 8.649, 16.315], [4.516, 1.399, 16.688], [7.829, 6.883, 22.405], [2.578, -0.115, 22.403], [2.901, 5.136, 20.591], [3.853, 5.006, 16.763], [0.137, 6.887, 22.351], [1.046, 1.755, 14.491], [5.388, 3.385, 22.354], [0.18, 8.633, 20.394], [2.578, 3.385, 22.406], [1.429, 5.135, 21.978], [7.829, -0.116, 22.403], [6.682, 8.634, 21.98], [7.545, 9.53, 12.645], [1.43, 1.633, 21.979], [3.56, 2.783, 14.875], [0.178, 5.136, 20.392], [9.911, -0.132, 18.493], [8.468, 10.169, 16.746], [4.284, 6.768, 18.594], [2.901, 1.636, 20.59], [8.152, 8.634, 20.59], [8.149, 5.136, 20.589], [8.099, 3.784, 16.839], [9.453, 1.732, 16.643], [9.24, 3.793, 14.933], [-0.058, 6.066, 12.811], [7.829, 3.387, 22.406], [5.428, 1.627, 20.397], [-0.126, 5.512, 14.734], [0.178, 1.626, 20.395], [3.081, 3.039, 16.854], [4.246, 8.828, 16.342], [6.681, 1.633, 21.981], [3.088, 7.144, 16.913], [0.299, 8.411, 18.316], [0.227, 5.225, 18.332], [0.251, 1.795, 18.189], [9.643, 1.935, 14.479], [4.015, 3.386, 20.883], [5.659, 1.541, 18.381], [2.578, 6.885, 22.404], [5.429, 8.633, 20.396], [2.015, 1.224, 17.405], [9.266, -0.114, 20.877], [6.681, 5.135, 21.981], [2.901, 8.635, 20.589], [0.138, 3.387, 22.348], [4.016, 6.887, 20.88], [5.388, -0.114, 22.352], [0.137, -0.115, 22.351], [7.162, 0.425, 17.948], [5.367, 1.814, 14.743], [8.572, 6.676, 14.693], [9.266, 6.886, 20.877], [7.49, 6.978, 13.656], [7.268, 10.153, 13.965], [1.593, 4.347, 14.331], [8.064, 7.067, 16.43], [1.994, 8.93, 17.385], [1.064, 1.445, 12.834], [2.212, 2.919, 13.992], [9.502, 8.391, 16.781], [2.362, 2.231, 12.485], [2.43, 5.592, 14.655], [5.66, 9.118, 15.748], [3.303, 10.256, 17.283], [3.627, 6.364, 14.269], [1.305, 3.614, 17.644], [6.985, 5.625, 17.086], [8.497, 0.239, 14.77], [9.531, 5.402, 16.742]]}, "run_times": ["melt and quench of 2 cells with the learned potential PET-MAD, 64 runs (161 atoms): 1,880 to 5,848 s each on 4 vCPUs (AMD EPYC, Intel Xeon).", "r²SCAN relaxation, 127 runs (161 atoms): 128 to 845 s each on 16 vCPUs (AMD EPYC, Intel Xeon).", "HSE06 single point, 4 runs (161 atoms): 317 to 617 s each on 16 vCPUs (AMD EPYC)."]}